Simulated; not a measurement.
{"formula": "Ti3W(PO4)6", "space_group": "R3", "property": "point defect", "of": {"defect": "C on O's site", "site": ["O", "9b", 0.1809, 0.7215, 0.8319]}, "method": {"name": "HSE06 supercell at one k-point, with the atoms held where r²SCAN left them after a search in PBEsol, and corrected for its size", "program": "VASP 6.6.1, with our DFT code for the band gap and the permittivities, and pydefect 0.10.1 for the correction"}, "notes": ["The remaining notes are on the crystal's structure and ground state.", "The gap in r²SCAN is typically 20 to 30% too narrow, by our tests."], "caution": "Some of these results are doubtful; see the notes after them.", "values": {"host_band_gap_eV": 3.93, "stable_charges": [4, 3, 2, 1, 0, -1], "further_charges_may_be_stable": true, "transition_levels": [{"charges": "+4/+3", "above_valence_band_eV": 1.29, "below_conduction_band_eV": 2.64}, {"charges": "+3/+2", "above_valence_band_eV": 1.56, "below_conduction_band_eV": 2.37}, {"charges": "+2/+1", "above_valence_band_eV": 2.4, "below_conduction_band_eV": 1.53}, {"charges": "+1/0", "above_valence_band_eV": 2.97, "below_conduction_band_eV": 0.96}, {"charges": "0/-1", "above_valence_band_eV": 3.57, "below_conduction_band_eV": 0.36}]}, "structure": {"cell": {"a": 8.517, "c": 21.923}, "sites": [["Ti", "3a", 0, 0, 0], ["Ti", "3a", 0, 0, 0.2187], ["Ti", "3a", 0, 0, 0.5019], ["W", "3a", 0, 0, 0.7184], ["P", "9b", 0.0005, 0.7229, 0.1106], ["P", "9b", 0.0009, 0.2849, 0.6078], ["O", "9b", 0.0159, 0.8235, 0.0522], ["O", "9b", 0.0147, 0.8263, 0.7671], ["O", "9b", 0.0477, 0.2029, 0.5546], ["O", "9b", 0.0569, 0.2095, 0.267], ["O", "9b", 0.1528, 0.4776, 0.6178], ["O", "9b", 0.1607, 0.478, 0.3336], ["O", "9b", 0.1711, 0.7119, 0.1207], ["O", "9b", 0.1809, 0.7215, 0.8319]], "relaxed_in": "r²SCAN", "starting_structure": "a calculated one from the Materials Project"}, "ground_state": {"method": "r²SCAN", "program": "our DFT code", "energy_above_hull_meV_per_atom": 2, "magnetic_order": "none"}, "notes_on_the_results": {"notes": ["Charges from +4 to −2 were calculated, in a supercell of 102 atoms whose images lie 8.8 Å apart. There, at one mean-value k-point, away from Γ, VASP relaxed 26 defect structures with PBEsol, and then, with r²SCAN, the best at each charge that the defect held. A relaxation stops, often at its first step in the second functional, once it is predicted to gain under 4 meV more in the first or 8 meV in the second, and that gain is counted. One that runs out of steps may have up to 50 meV left. The size correction (after Kumagai and Oba) uses a static permittivity of 12.8 to 13.5 by axis. Of three sites it is on the one that is lowest at a charge of −2, by 0.09 and 0.16 eV in PBEsol. Its other charges were started only there, and on another site its levels may differ. Of the eight sites that O has, only three were calculated.", "VASP then ran HSE06 on seven of the defect's structures and on the perfect cell, with the atoms held. Those are the states that were stable in r²SCAN or might become so, and the hybrid hasn't tested any other charge. The valence-band top is the perfect cell's highest level, moved by r²SCAN's step from its k-point to the true top, and the gap of 3.9 eV is HSE06's by our DFT code. These values leave out spin–orbit coupling, which narrows the ground state's gap by 0.09 eV.", "The study in r²SCAN has these doubts. At a charge of −2, but for the move of the conduction-band bottom to HSE06's, electrons are bound hardly more deeply than in the perfect crystal, if at all, and may lie on the host. So that charge isn't counted. Whether a charge more negative than −1 is stable isn't known, since that turns on an energy that this method can't give. The hybrid ran only on its structures, so a level beside a charge of −2 isn't settled here either.", "As the Fermi level rises through the gap, the defect's charge goes from +4 to +3, then +2, then +1, then 0, then −1. (+4/+3) lies 1.29 eV above the valence-band top and 2.64 eV below the conduction-band bottom. (+3/+2) lies 1.56 eV above the valence-band top and 2.37 eV below the conduction-band bottom. (+2/+1) lies 2.40 eV above the valence-band top and 1.53 eV below the conduction-band bottom. (+1/0) lies 2.97 eV above the valence-band top and 0.96 eV below the conduction-band bottom. (0/−1) lies 3.57 eV above the valence-band top and 0.36 eV below the conduction-band bottom.", "Counting from the valence-band top, the study from r²SCAN's energies, in the same gap, has (+4/+3) at 1.27 eV; (+3/+2) at 1.57 eV; (+2/+1) at 2.33 eV; (+1/0) at 2.86 eV; (0/−1) at 3.46 eV; (−1/−2) at 3.91 eV. Not all of that study's levels are settled.", "At a charge of −1, with one unpaired electron and 69% of the atoms' spin on one C, it has 1 P at 1.67 Å and 1 Ti at 1.93 Å, where O had 1 P at 1.51 Å and 1 Ti at 1.97 Å. At a charge of 0, with two unpaired electrons and 75% of the atoms' spin on one C, it has 1 P at 1.72 Å and 1 Ti at 2.06 Å, where O had 1 P at 1.51 Å and 1 Ti at 1.97 Å. At a charge of +1, with one unpaired electron and 67% of the atoms' spin on one C, it has 1 O at 1.42 Å and 1 Ti at 2.05 Å, where O had 1 P at 1.51 Å and 1 Ti at 1.97 Å (of which 1 P is now 1.79 Å away), and lies 0.9 Å off the site. At a charge of +2, it has 1 O at 1.30 Å and 1 Ti at 2.12 Å, where O had 1 P at 1.51 Å and 1 Ti at 1.97 Å (of which 1 P is now 1.88 Å away), and lies 1.0 Å off the site. At a charge of +3, with one unpaired electron and 58% of the atoms' spin on one O and one C, it has 1 O at 1.18 Å, where O had 1 P at 1.51 Å and 1 Ti at 1.97 Å (of which 1 Ti is now 2.45 Å away and 1 P is now 1.86 Å away), and lies 0.4 Å off the site, and one O atom has moved 1.4 Å towards the defect's site.", "At a charge of +4, HSE06 leaves a force of 1.4 eV/Å, net of any in the perfect cell, on an atom, so that state might gain up to some tenths of an eV by relaxing.", "No charge more positive than +4 was calculated, though it may reach one, so a level may be missing. Each charge's spin was chosen at a k-point that splits degenerate levels, and in PBEsol unless another came close there, so a higher one may be the true one. Only the nearest neighbours are listed, so longer bonds may be left out.", "In the study in r²SCAN, the last electron at a charge of −1 is bound hardly more deeply, if at all, than one that traps itself in the perfect crystal, which gains 0.80 eV with its self-interaction avoided. So it may belong or pass to the host, and that charge may not be stable. In such a compound of Ti and W, HSE06's gap may be too wide as well as too narrow, and the levels' depths err with it."], "on_the_method": {"known_error": "Only two deep acceptors' levels were checked, which were 0.06 and 0.13 eV deeper than measured."}}, "run_times": {"this_property": ["Our DFT code, r²SCAN single point (34 atoms, 3×3×3 k-mesh): 19 s on 4 vCPUs (AMD EPYC).", "Our DFT code, HSE06 single point with band energies (34 atoms, 3×3×3 k-mesh, bands at 3 k-points): 3.2 min on 16 vCPUs (AMD EPYC).", "Our DFT code, r²SCAN single point with band energies (34 atoms, 50 k-points, bands at 4 k-points): 11 s on 16 vCPUs (AMD EPYC).", "Our DFT code, r²SCAN DFPT Γ-point phonons, permittivity and Born charges with their ground state (34 atoms, 50 k-points, further k-points of its own for the field's response): 2.6 min on 16 vCPUs (AMD EPYC).", "pydefect, finite-size charge corrections, 34 runs: 1 to 4 s each on 4 vCPUs, summing to 78 s.", "Its runs, timed or not, include those on the perfect crystal, and the semilocal search for the defect's structures."]}}